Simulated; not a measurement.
{"formula": "K2RuO2F4", "space_group": "C2/m", "property": "refractive index and optical absorption", "method": {"name": "r²SCAN by independent particles, moved to HSE06's gap, without excitons, local fields, phonons or spin–orbit coupling", "program": "dft"}, "notes": ["If this gap lies between the filled and the empty d levels of Ru, excitations within that shell can absorb light far below it.", "The onsets share the error of HSE06's gap. In our tests on 13 compounds of Ru, Rh or Os without moments, to which it gave under 2.3 eV, HSE06's gap was always wider than the measured one, by 0.35 eV on average.", "Coordinates of k are in the reciprocal axes of the conventional cell.", "The remaining notes are on the crystal's structure and ground state.", "The gap in r²SCAN is typically 20 to 30% too narrow, by our tests."], "caution": "Some of these results are doubtful; see the notes after them.", "structure": {"cell": {"a": 9.631, "b": 5.915, "c": 4.608, "beta": 91.65}, "sites": [["K", "4i", 0.3404, 0, 0.7051], ["Ru", "2a", 0, 0, 0], ["O", "4i", 0.1347, 0, 0.2503], ["F", "8j", 0.0935, 0.2451, 0.7886]], "relaxed_in": "r²SCAN", "starting_structure": "a calculated one from the Alexandria database"}, "values": {"refractive_index_at_long_wavelengths": 1.82, "electronic_permittivity": 3.41, "refractive_index_at_589_nm": 1.88, "refractive_index_at_589_nm_by_polarisation": {"at 41° from c": 1.62, "along b": 1.64, "at 43° from a": 2.38}, "birefringence_at_long_wavelengths": 0.661, "birefringence_at_589_nm": 0.763, "abbe_number": 18, "onset_of_direct_absorption_at_1_per_μm_eV": 3.17, "onset_above_band_gap_eV": 0.04, "onset_of_direct_absorption_at_10_per_μm_eV": 4.84, "direct_absorption_at_589_nm_per_μm": 0, "efficiency_of_an_ideal_solar_cell_0.5_μm_thick_by_direct_absorption_percent": 1.9}, "ground_state": {"method": "r²SCAN", "program": "dft", "energy_above_hull_meV_per_atom": 10, "magnetic_order": "none"}, "notes_on_the_results": {"notes": ["The shift to HSE06's gap, of 1.68 eV, is probably set by d or f levels. It would then be false for the other transitions, and this spectrum far from the real one.", "Every transition is moved up by 1.68 eV, which makes the least direct gap 3.16 eV, as in HSE06. The band gap in HSE06 is 3.13 eV, and without phonons nothing is absorbed between the two.", "The transition across r²SCAN's least direct gap, at the zone-boundary point k = (0.5, 0.5, −0.5), is forbidden or nearly so: its Kane energy 2|p|²/m is under 0.01 eV. No transition at that point up to 3.0 eV higher has a mean Kane energy of 1 eV.", "Some polarisation reaches 1 per μm at 3.16 eV, and each has done so by 3.35 eV. But they don't all reach it at once until 4.80 eV.", "Up to 10 eV, the mean ε₂, smoothed by 0.1 eV, has 6 peaks, of which the lowest in energy and the most prominent are 0.42 at 3.4 eV, 15 at 5.1 eV, 1.9 at 7.2 eV and 8.1 at 8.9 eV.", "The mean indices, the absorption, its onsets and the efficiency are from n and k averaged over the three principal polarisations, whose permittivities are the eigenvalues of the complex tensor. The electronic permittivity is the mean of those eigenvalues in the static limit, and so needn't be the mean index squared.", "Sunlight (AM1.5G) offers 1.2 mA/cm² above the band gap of 3.13 eV, of which a film 500 nm thick on a mirror, with no reflection at its front, absorbs 0.7. With only the radiative loss of a perfect absorber with that gap, a film's efficiency would be 1.9%. That is as uncertain as the absorption near the edge.", "At photon energies where a polarisation has a negative ε₁ and an ε₂ under 0.05, it reflects light and hardly absorbs it, so its k counts as zero in the absorption, the onsets and the efficiency.", "The shift exceeds the gap that it corrects, so the strength of the absorption near the edge is uncertain."], "on_the_method": {"known_error": "In our test on pyrite, in which so large a shift was set by d levels, this method put the edge of absorption over 1 eV too high."}}, "run_times": {"this_property": ["HSE06 single point with band energies (9 atoms, 126 k-points, bands at 5 k-points): 14 s on 16 vCPUs (Intel Xeon).", "r²SCAN single point with independent-particle optics (9 atoms, 120 k-points, 60-point k-mesh for the optics, 71 bands, k·p interpolation between the k-points): 24 s on 4 vCPUs (Intel Xeon).", "r²SCAN single point with independent-particle optics (9 atoms, 120 k-points, 1 k-point for the optics, 18 empty bands): 11 s on 4 vCPUs (Intel Xeon).", "Together these used 6.1 vCPU-minutes."]}}